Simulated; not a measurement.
{"formula": "BeThN2", "space_group": "Cmcm", "property": "electric field gradients and quadrupole couplings", "method": {"name": "r²SCAN", "program": "dft", "known_error": "In our tests on 74 crystals, 83 quadrupole couplings of various elements lay typically 10% from the measured ones, and within 25% four times in five, though small ones can be far off."}, "notes": ["The gradients are for atoms at rest. Vzz is the tensor's principal value of largest size. A coupling is the size of eQVzz/h, for the isotope's tabulated quadrupole moment Q (Stone, IAEA, INDC(NDS)-0833, 2021). A site's number counts its element's sites in the structure's order.", "Spin–orbit coupling is left out, which can move the gradients at and beside Th. In our tests it moved some heavy elements' by next to nothing, and Bi's in Bi₂Se₃ by over half.", "We haven't compared a gradient at Th with measurement, so the known error doesn't cover it."], "caution": "Some of these results are doubtful; see the notes after them.", "structure": {"cell": {"a": 3.359, "b": 10.612, "c": 5.293}, "sites": [["Be", "4c", 0, 0.0936, 0.25], ["Th", "4c", 0, 0.3675, 0.25], ["N", "4a", 0, 0, 0], ["N", "4c", 0, 0.6984, 0.25]], "relaxed_in": "r²SCAN", "starting_structure": "a calculated one from the Alexandria database"}, "values": {"sites": {"Be": {"Vzz_1e21_V_per_m2": -0.45, "asymmetry": 0.67, "isotope": "9Be", "quadrupole_coupling_size_MHz": 0.574, "highest_NQR_line_MHz": 0.308}, "Th": {"Vzz_1e21_V_per_m2": -8.4, "asymmetry": 0.92, "isotope": "229Th", "quadrupole_coupling_size_MHz": 632, "highest_NQR_line_MHz": 169}, "N1": {"Vzz_1e21_V_per_m2": -1.54, "asymmetry": 0.9, "Vzz_axis": "along c", "isotope": "14N", "quadrupole_coupling_size_MHz": 0.76, "highest_NQR_line_MHz": 0.741}, "N2": {"Vzz_1e21_V_per_m2": 1.1, "asymmetry": 0.35, "Vzz_axis": "along a", "isotope": "14N", "quadrupole_coupling_size_MHz": 0.544, "highest_NQR_line_MHz": 0.456}}}, "ground_state": {"method": "r²SCAN", "program": "dft", "energy_above_hull_meV_per_atom": 21, "magnetic_order": "none"}, "notes_on_the_results": {"notes": ["By Löwdin's projections, N1's p orbital along the axis of Vzz holds 1.44 electrons, and the two across it 1.40 each on average; N2's p orbital along the axis of Vzz holds 1.34 electrons, and the two across it 1.38 each on average. These counts move charge from anions to cations, so they compare only between sites with like neighbours, and to about 0.03 electron. In our tests an imbalance of under 0.2 electron followed the gradient poorly.", "Where the asymmetry is near 1, Vzz's sign and axis say little.", "The remaining notes are on the crystal's structure and ground state.", "In r²SCAN, a gap as narrow as this crystal's is often half the real one, or less."]}, "run_times": {"this_property": ["r²SCAN single point with electric field gradients (8 atoms, 384 k-points): 14 s on 4 vCPUs (Intel Xeon).", "r²SCAN single point (8 atoms, 384 k-points): 12 s on 4 vCPUs (Intel Xeon).", "Together these used 1.7 vCPU-minutes."]}}